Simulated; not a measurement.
{"formula": "Sc2Mg2C", "space_group": "R-3m", "property": "magnetic moments under pressure", "method": {"name": "r²SCAN, from cells of slightly less and more volume with the shape and atoms relaxed, at 0 K", "program": "dft", "known_error": "In our tests of r²SCAN on three strongly magnetic metals, the net moment's fall with pressure was within 12% of the measured one in two of them, but three times too small in YFe₂, and in 29 crystals whose d ln m/d ln V was 1 or more, another meta-GGA found no magnetic order in half, and typically differed by a factor of two in the rest."}, "caution": "The crystal's structure or ground state is in some doubt; see the notes after the results.", "structure": {"cell": {"a": 3.305, "c": 31.909}, "sites": [["Sc", "6c", 0, 0, 0.3716], ["Mg", "6c", 0, 0, 0.2075], ["C", "3a", 0, 0, 0]], "relaxed_in": "r²SCAN", "starting_structure": "a calculated one from the Alexandria database"}, "values": {"log_moment_slope_with_log_volume": 0.65, "hydrostatic_bulk_modulus_GPa": 58.5}, "ground_state": {"method": "r²SCAN", "program": "dft", "energy_above_hull_meV_per_atom": 3, "magnetic_order": "ferromagnetic", "kind_of_order_is_decided_in_this_method": false}, "notes_on_the_results": {"notes": ["With 2% less and more volume (steps of 0.02 in ln V), and the shape and atoms relaxed, in the same magnetic order, the pressure changes by +1.21 and −1.13 GPa, which is a bulk modulus of 58.5 GPa. Each 1% of volume changes a by 0.29% and c by 0.42%.", "The integral of the spin density's size, which is 0.16 μB per atom, changes by −1.22% when squeezed and by +1.37% when stretched, so d ln m/d ln V is 0.65. The net moment changes by −0.006 and +0.006 μB per formula unit.", "The remaining notes are on the crystal's structure and ground state.", "The magnetic order is undecided, since a rougher run with opposed spins, which are slight within the atomic spheres, ended near or below parallel spins and wasn't followed up. DFT often gives a metal weak moments that the real one lacks, so this one's may not be real."]}, "run_times": {"this_property": ["r²SCAN relaxation in a fixed cell, 5 runs (5 atoms, 1,024 k-points, spin-polarised): from 9 s (1 step) to 21 s (4 steps) on 16 vCPUs, summing to 71 s."]}}